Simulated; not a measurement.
{"formula": "BiNbO4", "space_group": "C2", "property": "band gap", "method": {"name": "HSE06, without phonons or spin–orbit coupling, but for the values that name the coupling", "program": "dft", "known_error": "In our tests on 25 oxides of early transition metals to which it gave 2 to 4 eV, HSE06 missed the measured gap, mostly an edge of absorption, by 0.4 eV on average, and was usually too wide."}, "notes": ["HSE06's band edges were sought on its k-mesh, at points where the ground state's bands lie at or near their edges, and where its own levels pointed to a narrower gap. So a place that symmetry doesn't fix is usually taken from those bands, and is only rough.", "The change that spin–orbit coupling makes to the gap is from HSE06 made self-consistent with it.", "Coordinates of k are in the reciprocal axes of the conventional cell."], "caution": "The crystal's structure or ground state is in some doubt; see the notes after the results.", "structure": {"cell": {"a": 6.081, "b": 5.625, "c": 5.816, "beta": 111.22}, "sites": [["Bi", "2a", 0, 0, 0], ["Nb", "2b", 0, 0.3713, 0.5], ["O", "4c", 0.1348, 0.2892, 0.8487], ["O", "4c", 0.2472, 0.0778, 0.4513]], "relaxed_in": "r²SCAN", "starting_structure": "a calculated one from the Alexandria database"}, "values": {"band_gap_eV": 3.68, "gap_type": "indirect", "valence_top_at": "zone-boundary point k = (1, 0, −0.5)", "conduction_bottom_at": "near k = (0, 0.07, 0.5)", "least_direct_gap_eV": 4.46, "least_direct_gap_at": "near k = (0, 0.07, 0.5)", "band_gap_with_spin_orbit_eV": 3.45, "least_direct_gap_with_spin_orbit_eV": 3.99}, "measured": ["Measured on BiNbO4 (phase not stated): band gap 3.5 eV.", "Measured on BiNbO4 (phase not stated): band gap 2.6 eV.", "Measured on BiNbO4 (P-1): band gap 3.36 eV (powder, diffuse reflectance).", "Measured on NbBiO4 (P-1): optical gap 3.36 eV (at an unstated temperature, by diffuse reflectance, on a polycrystal)."], "ground_state": {"method": "r²SCAN", "program": "dft", "energy_above_hull_meV_per_atom": 105, "band_gap_eV": 2.91, "band_gap_with_spin_orbit_eV": 2.76, "magnetic_order": "none"}, "notes_on_the_results": {"notes": ["The remaining notes are on the crystal's structure and ground state.", "The crystal lies 105 meV per atom above another structure of this formula, a measured one (COD 1532718) in space group Pnna."]}, "run_times": {"this_property": ["HSE06 single point with band energies, 2 runs (6 atoms, bands at 4 k-points): 9 s (45 k-points) and 14 s (96 k-points) on 16 vCPUs (AMD EPYC).", "HSE06+SOC single point with band energies (6 atoms, 45 k-points, bands at 4 k-points): 39 s on 16 vCPUs (AMD EPYC).", "Together these used 17 vCPU-minutes."]}}